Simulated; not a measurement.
{"formula": "WSb2O6", "space_group": "P-1", "property": "point defect", "of": {"defect": "interstitial O"}, "method": {"name": "r²SCAN supercell at one k-point, searched from several starting structures in PBEsol, relaxed in VASP, given its energies by single points in our DFT code, corrected for its size, and set against HSE06's band edges", "program": "VASP 6.6.1 for the supercells' structures, with our DFT code for their energies, our DFT code for the band edges and the permittivity, and pydefect 0.10.1 for the correction", "known_error": "This sort of defect wasn't checked systematically, but donors' levels deeper than 0.1 eV were 0.4 eV from measured ones on average, and anion vacancies' 0.6 eV; formation energies were 0.5 eV off for Schottky and Frenkel pairs, nearly all in halides, and a like calculation of neutral oxygen vacancies was 0.8 eV off. All those tests but the oxygen vacancies' had VASP's energies for the supercells, and not our DFT code's. The cells weren't relaxed again in our DFT code, which would usually change the energies only slightly. A capture's relaxation and emission peak are more sensitive to that."}, "notes": ["Charges from +2 to −2 were calculated, in a supercell of 72 atoms whose images lie 10.0 Å apart. There, at one mean-value k-point, away from Γ, VASP relaxed 18 defect structures with PBEsol, and then, with r²SCAN, the best at each charge that the defect held. A relaxation stops, often at its first step in the second functional, once it is predicted to gain under 4 meV more in the first or 8 meV in the second, and that gain is counted. One that runs out of steps may have up to 50 meV left. The size correction (after Kumagai and Oba) uses a static permittivity of 19 to 76 by axis.", "O₂ is taken as no richer than at 1000 K and 1 bar, and all else is at 0 K.", "Each charge's spin was chosen at a k-point that splits degenerate levels, and in PBEsol unless another came close there, so a higher one may be the true one. Only its likeliest places were calculated, so a lower one may have been missed. Only the nearest neighbours are listed, so longer bonds may be left out. In such a compound of W, HSE06's gap may be too wide as well as too narrow, and the levels' depths err with it. The edges' error also passes into the formation energies of charged states, and of those with a shallow or localised carrier.", "The remaining notes are on the crystal's structure and ground state.", "The gap in r²SCAN is typically 20 to 30% too narrow, by our tests."], "caution": "Some of these results are doubtful; see the notes after them.", "structure": {"cell": {"a": 7.471, "b": 7.501, "c": 10.252, "alpha": 70.81, "beta": 71.17, "gamma": 83.31}, "sites": [["W", "2i", 0.2277, 0.2714, 0.0107], ["W", "2i", 0.2681, 0.7734, -0.0002], ["Sb", "2i", 0.0683, 0.1255, 0.671], ["Sb", "2i", 0.1279, 0.5683, 0.6682], ["Sb", "2i", 0.3787, 0.9235, 0.3335], ["Sb", "2i", 0.425, 0.374, 0.3319], ["O", "2i", 0.0246, 0.7439, 0.9432], ["O", "2i", 0.0895, 0.7337, 0.1866], ["O", "2i", 0.1241, 0.8023, 0.434], ["O", "2i", 0.1942, 0.3774, 0.5635], ["O", "2i", 0.2424, 0.0895, 0.1852], ["O", "2i", 0.2504, 0.4747, 0.0599], ["O", "2i", 0.2453, 0.0253, 0.9435], ["O", "2i", 0.2659, 0.4031, 0.813], ["O", "2i", 0.3079, 0.1173, 0.4354], ["O", "2i", 0.3833, 0.69, 0.5626], ["O", "2i", 0.4011, 0.7576, 0.8147], ["O", "2i", 0.4749, 0.7541, 0.0577]], "relaxed_in": "r²SCAN", "starting_structure": "a calculated one from the Materials Cloud three-dimensional crystals database, as copied in the data set Massive Atomic Diversity"}, "values": {"host_band_gap_eV": 2.44, "stable_charges": [2, 0, -2], "further_charges_may_be_stable": true, "transition_levels": [{"charges": "+2/0", "above_valence_band_eV": 0.65, "below_conduction_band_eV": 1.79}, {"charges": "0/-2", "above_valence_band_eV": 2.04, "below_conduction_band_eV": 0.4}], "formation_energy_with_fermi_level_at_valence_band_top_eV": {"+2": 0.98, "+1": 1.69, "0": 2.29, "-1": 4.61, "-2": 6.37}, "formation_energy_with_fermi_level_in_mid_gap_eV": 2.29, "growth_for_these_energies": {"favours_the_defect": "most", "chemical_potentials_from_elements_at_0_K_eV": {"O": -1.76}, "in_equilibrium_with": ["solid WO₃ from the Materials Project", "solid SbO₂ from the Materials Project"]}, "opposite_growth": {"chemical_potentials_from_elements_at_0_K_eV": {"O": -2.41}, "in_equilibrium_with": ["elemental Sb", "solid WO₃ from the Materials Project"], "adds_to_formation_energy_eV": 0.65}, "capture_of_a_carrier": {"charge_before": 2, "captures": "electron", "zero_phonon_line_eV": 1.73, "relaxation_energy_eV": 0.92, "mean_phonon_energy_meV": 54, "huang_rhys_factor": 16.9, "classical_barrier_to_nonradiative_capture_eV": 0.18, "emission_peak_if_radiative_eV": 0.82, "emission_width_at_300_K_eV": 0.59}}, "ground_state": {"method": "r²SCAN", "program": "our DFT code", "energy_above_hull_meV_per_atom": 0, "magnetic_order": "none"}, "notes_on_the_results": {"notes": ["Aligned by the mean electrostatic potential, HSE06's valence-band top lies 0.42 eV below r²SCAN's, and its conduction-band bottom 0.30 eV above r²SCAN's, whose gap is 1.72 eV with the supercell's settings. These values leave out spin–orbit coupling, which narrows the ground state's gap by 0.02 eV. Unless it is said below, a deep level stays put while those edges move, so its depth changes by that edge's shift.", "The formation energies and levels are from single points in our DFT code with r²SCAN, at the same k-point, on the structures that VASP relaxed: the perfect cell's and the defect's at charges of +2, +1, 0, −1 and −2. The elements' energies are our DFT code's too, as the chemical potentials are. The structures, the spins, the orbitals that decide which states count and the relaxation that follows a capture are VASP's. So are r²SCAN's own gap and band edges above.", "The level (+2/0) takes more than one electron at once, but there the charge +1 lies 0.05 eV higher, so near that a negative U isn't shown. The level (0/−2) takes more than one electron at once (negative U), and there the charge −1 lies 0.28 eV higher.", "At a charge of −2, it has 2 Sb at 1.93 to 1.96 Å. At a charge of 0, it has 1 Sb at 1.82 Å. At a charge of +2, it has 2 Sb at 1.92 to 1.99 Å.", "From its element at 0 K, whatever else that would form, it costs 1.76 eV less.", "At a charge of +2 the defect can capture an electron from the conduction-band bottom, which frees 1.73 eV. The atoms then move, and give 0.92 eV to phonons, so the emission peaks at 0.82 eV. Of that relaxation, 0.24 eV is the correction for the cell's size, mostly for the ions' polarisation beyond it. The motion and its forces are only those within the cell. By the forces that set off that motion, the phonons' mean energy is 54 meV, and so the Huang–Rhys factor is 17. That makes the band 0.52 eV wide at half its height in the cold, and 0.59 eV at 300 K. The two states' parabolas cross 0.18 eV up, which is the classical barrier to capture without light. Any error in HSE06's gap passes into these energies. This capture is at the level (+2/+1), 0.71 eV above the valence-band top and 1.73 eV below the conduction-band bottom. That isn't among the levels above, since the state at a charge of +1 misses being stable by 0.05 eV where it comes nearest. In that state, with one unpaired electron and 61% of the atoms' spin on one Sb and two O, it has 2 Sb at 1.89 to 2.21 Å. Stiff modes rule the phonons' mean energy, so the Huang–Rhys factor is a lower bound. In our tests in GaN, this method's emission peaks were 0.15 to 0.9 eV too low.", "Not every starting structure settled in the search for a distortion that traps a hole at a charge of −2, so a lower state at a charge of −1 may have been missed.", "These further numbers aren't settled. At a charge of −1 the search for a trapped hole found one that is bound by 1.64 eV, but its level reached the gap's other edge, where this method can't follow it. The distortion that traps the hole costs 0.54 eV, so that its light would peak at 0.25 eV."]}, "run_times": {"this_property": ["Our DFT code, r²SCAN single point (36 atoms, 18 k-points): 23 s on 4 vCPUs (Intel Xeon 6975P-C).", "Our DFT code, HSE06 single point (36 atoms, 18 k-points): 93 s on 32 vCPUs (AMD EPYC).", "Our DFT code, r²SCAN single point with band energies (36 atoms, 45 k-points, bands at 4 k-points): 56 s on 4 vCPUs (Intel Xeon 6975P-C).", "Our DFT code, r²SCAN DFPT Γ-point phonons, permittivity and Born charges with their ground state (36 atoms, 40 k-points, further k-points of its own for the field's response): 6.6 min on 16 vCPUs (AMD EPYC).", "Our DFT code, r²SCAN DFPT Γ-point phonons with their ground state (36 atoms, 140 k-points): 23 min on 16 vCPUs (AMD EPYC).", "pydefect, finite-size charge corrections, 29 runs: 2 to 4 s each on 4 vCPUs, summing to 79 s.", "Our DFT code, r²SCAN single point, 6 runs (1 k-point): from 46 s (73 atoms, charged cell) to 2.2 min (73 atoms, spin-polarised, charged cell) on 4 vCPUs (Intel Xeon), summing to 8.6 min.", "Its runs, timed or not, include those on the perfect crystal, and any on an element, but not those behind its hull of competing phases."]}}